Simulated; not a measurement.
{"formula": "MgIrF6", "space_group": "P312", "property": "orbital make-up of the electronic states", "method": {"name": "r²SCAN, with Löwdin's projections of the states", "program": "our DFT code", "known_error": "In our tests on 61 crystals, our DFT code and VASP agreed within 0.05 eV on a centre and 1 point on a share nine times in ten, but another choice of orbitals often changes a share by 10 to 60% of itself, and typically moves a centre by 0.1 eV, or by 0.3 for an early metal's d and 0.7 for a metal's p."}, "notes": ["Our DFT code projects the states on free atoms' orbitals, made orthogonal by Löwdin's method, and our own script averages over energy, so counts and shares are approximate.", "A shell's centre is the mean energy of the middle 80% of its filled states, over all its element's atoms, and its marks are the means around their 10% and 90% points. Its count includes its share of the bonds, so a formally empty shell has one too.", "What a shell has below the lowest energy that is counted, as in the 2s bands of N, O and F, is left out, so its count can be short.", "Energies are from the valence-band top, and states are counted down to −12 eV. A shell may have gaps between its marks, so its centre is a mean and needn't be a level. Weight in a distant band can pull a mark far out, and the centre too.", "The shares of the highest filled and the lowest empty state are means over any states that are degenerate with them. Those within 0.3 eV can differ, since a flatter band nearby can outweigh that state.", "The rest of the states lies in shells that aren't named, such as most elements' outer s, or in no orbital, as between the atoms. Most metals' empty p shells aren't projected on, so their neighbours' counts and shares take in part of that weight.", "These states are calculated without spin–orbit coupling, which would split Ir 5d.", "The remaining notes are on the crystal's structure and ground state.", "With spin–orbit coupling a gap in r²SCAN is usually too narrow, so it needn't be nearer the real one than the gap without.", "The magnetic orders were compared without spin–orbit coupling, which is strong on Ir, and can change which is lowest.", "r²SCAN can choose the wrong magnetic order, or give one to a crystal that really has none."], "caution": "The crystal's structure or ground state is in some doubt; see the notes after the results.", "structure": {"cell": {"a": 4.845, "c": 4.651}, "sites": [["Mg", "1a", 0, 0, 0], ["Ir", "1d", "1/3", "2/3", 0.5], ["F", "6l", 0.0136, 0.3413, 0.2513]], "relaxed_in": "r²SCAN", "starting_structure": "a calculated one from the Alexandria database"}, "values": {"filled_shells": {"Ir 5d": {"electrons_per_atom": 6.4, "centre_eV": -3.22, "lower_mark_eV": -7.3, "upper_mark_eV": -0.1}, "F 2p": {"electrons_per_atom": 5.6, "centre_eV": -4.65, "lower_mark_eV": -6.9, "upper_mark_eV": -2.9}}, "shares_within_0.3_eV_of_the_valence_band_top_percent": {"Ir 5d": 68, "F 2p": 31, "the rest": 1}, "shares_within_0.3_eV_of_the_conduction_band_bottom_percent": {"Ir 5d": 71, "F 2p": 28, "the rest": 1}, "shares_of_the_highest_filled_state_percent": {"Ir 5d": 65, "F 2p": 34, "the rest": 1}, "shares_of_the_lowest_empty_state_percent": {"Ir 5d": 71, "F 2p": 28, "the rest": 1}}, "ground_state": {"method": "r²SCAN", "program": "our DFT code", "energy_above_hull_meV_per_atom": 15, "magnetic_order": "antiferromagnetic"}, "notes_on_the_results": {"notes": ["The remaining notes are on the crystal's structure and ground state.", "The crystal lies 15 meV per atom above another structure of this formula, one built by analogy with a form of MgRhF₆, in space group R-3.", "Without a U, the gap in r²SCAN of a compound with moments on an open d shell can be several times too narrow.", "Spin–orbit coupling takes the ground state's largest spin moment from 0.51 to 0.32 μB."]}, "run_times": {"this_property": ["Our DFT code, r²SCAN single point with density of states (16 atoms, 196 k-points, 1,014-point k-mesh for the density of states, spin-polarised): 27 s on 16 vCPUs (AMD EPYC)."]}}